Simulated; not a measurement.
{"material": "amorphous SiO₂/largely crystalline HfO₂ with an oxide layer of 50% Hg and 50% Yb", "family": "dipole layers between amorphous silica and largely crystalline hafnia", "design": {"dopant": "Yb", "codopant": "Hg", "share": 50}, "added_cations_1e14_per_cm2": {"Hg": 3.63, "Yb": 3.63}, "method": "Learned potentials made this structure. NEP89 quenched the two films, and PET-MAD relaxed them, and then, with every mass set to 25 u, melted the middle of the stack at 5000 K, held it at 3200 K for 4.5 ps, cooled it to 1400 K in 9 ps and then to 100 K, and relaxed it. r²SCAN in VASP at 420 eV (PAW, Γ point, dipole correction) then relaxed it for up to 12 steps, towards 0.12 eV/Å. Atoms tagged 0 stayed where the potentials put them, and those tagged 2 moved as one body. A threshold shift is the vacuum step of a blank, which is the same stack with a layer of HfO₂, less this stack's. The learned potential is poor for open 4f shells, so it melted Lu in place of Yb, and only the DFT relaxation tells the two apart. There Yb is trivalent, with its 4f electrons held in the core, so their levels are left out of the gap. Our DFT code has no PAW file of Eu, Gd or Yb with 4f in the core, so VASP calculated these cells. The undoped ones are our DFT code's.", "check_against_measurements": "This method missed its check: for six elements, differences between mean shifts were 0.32 V off, where 0.25 was allowed and predicting no change gives 0.44. That supports a large change's direction, and not its size. The other quantities are unchecked. No measured shift was compared for Hg. No measured shift was compared for Yb.", "limits": "There is no silicon channel, gate metal or fixed charge, and the layer was put at the interface by hand. The potentials have no explicit long-range electrostatics. PET-MAD's energies favour large dipoles more than r²SCAN's do, so it probably exaggerates differences between layers. The slab's free faces can set its gap. The melt's height is fixed by an assumed volume for each oxide, which the added thickness mostly repeats.", "note": "This is one small glass. Its step scatters from glass to glass by 0.6 to 1.2 V, depending on the layer, so only the mean of many is a prediction. A state's shares are of its weight inside VASP's PAW spheres, and another division would give other shares.", "zero_of_the_shifts": "The blank only adds HfO₂ to HfO₂, which should shift nothing, yet its vacuum step lies 0.26 ± 0.05 V from that of the stack with no layer, for an unknown cause. So the zero of these shifts is unsure by about that much, and those from the blank were mostly more negative than the measured ones.", "r2SCAN": {"vacuum_step_hafnia_less_silica_eV": -0.293, "slab_gap_eV": 2.961, "highest_filled_state_shares": {"O": 0.85, "Si": 0.0, "Hf": 0.04, "Yb": 0.01, "Hg": 0.1}, "lowest_empty_state_shares": {"O": 0.45, "Si": 0.05, "Hf": 0.02, "Yb": 0.02, "Hg": 0.47}, "threshold_shift_V": -1.634, "largest_force_left_eV_per_angstrom": 0.091, "dopants": {"Hg": {"effective_coordination_number": 2.19, "oxygen_bond_angstrom": 2.049, "share_of_its_oxygens_on_Si": 0.56, "share_of_its_oxygens_on_Hf": 0.56}, "Yb": {"effective_coordination_number": 4.83, "oxygen_bond_angstrom": 2.198, "share_of_its_oxygens_on_Si": 0.22, "share_of_its_oxygens_on_Hf": 0.83}}, "Si_O_Si_bridges": 42, "oxygens_on_one_Si": 12, "O_O_bonds": 0}, "structure_from_the_learned_potentials": {"cell_angstrom": [10.5, 10.5, 29.0], "elements": "O O O O Si O O Si Si Si O O Si O O O O Si Si O O O O O Si Si O Si O O O O O Si Si Si O Si Si Si Si O O O O O O Si O O O O O O O O O O Si Si Si O O Si O O Si O O O Si O O O O O Hf O O Hf O O O O Hf O O O O O O O Hf O Hf O Hf O O Hf O O Hf Hf Hf Hf O Hf Hf O O Hf O O Hf O O O O O O Hf Hf O Hf O O O O O Hf Hf Hf O O Hf O Hf O O Hf O O O O Yb O Yb O Yb Yb O Hg O O Hg O O Hg O Hg O", "tags": "101101000001100010010001011001010111111110001101100101011110111010010001211112222122122111112211122211121112211212122121211121121212222212211222111111111111111111", "positions_angstrom": [[3.11, 7.841, 8.815], [8.428, 9.501, 7.34], [1.249, 2.489, 9.591], [0.913, 6.254, 12.87], [6.46, 1.243, 5.863], [8.482, 7.528, 11.958], [7.334, 5.438, 5.58], [0.918, 10.482, 6.377], [5.293, 10.36, 8.108], [8.407, 6.592, 6.038], [3.147, 2.494, 5.946], [9.292, 5.09, 11.944], [6.125, 9.137, 10.479], [2.041, 4.934, 5.916], [6.105, 4.55, 7.83], [6.341, 0.931, 7.456], [5.367, 10.377, 9.701], [0.314, 2.493, 8.19], [7.405, 8.448, 8.035], [2.189, 9.944, 9.993], [0.814, 1.424, 7.1], [8.409, 8.034, 5.208], [5.873, 8.886, 7.646], [4.437, 5.493, 9.714], [0.693, 5.272, 6.784], [5.075, 10.333, 12.87], [5.08, 1.442, 12.75], [3.574, 0.929, 5.991], [9.287, 2.164, 8.583], [5.54, 2.992, 9.8], [3.861, 0.274, 7.467], [3.624, 9.899, 12.228], [2.281, 0.068, 5.479], [1.761, 8.815, 8.907], [2.186, 7.315, 12.65], [0.384, 4.995, 11.896], [3.013, 7.438, 13.985], [0.355, 6.427, 9.415], [8.457, 6.206, 11.052], [9.473, 2.659, 16.553], [2.136, 10.039, 11.614], [7.872, 6.982, 7.531], [10.147, 10.115, 5.429], [5.003, 0.852, 5.193], [6.303, 9.717, 11.964], [9.268, 6.276, 9.615], [0.218, 3.897, 7.449], [3.946, 2.576, 12.996], [1.376, 0.948, 11.844], [9.927, 5.966, 6.013], [1.153, 6.205, 8.012], [5.179, 7.85, 10.478], [7.592, 0.254, 5.203], [1.337, 8.768, 12.392], [3.555, 4.084, 7.957], [7.045, 5.56, 10.643], [2.976, 6.933, 11.316], [4.803, 3.873, 13.56], [1.634, 2.435, 11.184], [6.264, 4.364, 6.198], [3.916, 6.993, 9.99], [0.651, 7.974, 9.737], [1.006, 5.353, 10.437], [4.898, 4.13, 8.87], [0.779, 3.456, 12.139], [6.743, 2.852, 5.748], [3.355, 4.049, 6.331], [3.187, 2.824, 11.546], [0.94, 9.397, 7.581], [4.732, 4.597, 5.643], [8.635, 9.6, 5.73], [7.461, 8.717, 9.645], [4.53, 9.556, 21.991], [9.18, 7.969, 15.491], [6.633, 5.869, 14.871], [5.246, 8.124, 16.45], [6.546, 3.649, 15.144], [7.299, 0.81, 23.751], [2.001, 9.554, 21.785], [0.759, 2.557, 23.374], [7.299, 7.812, 23.763], [2.558, 9.323, 18.411], [7.299, 4.305, 23.757], [4.856, 4.31, 23.8], [2.004, 1.76, 15.834], [4.856, 7.804, 23.802], [4.535, 2.559, 21.986], [5.968, 3.838, 19.651], [7.49, 0.762, 19.823], [8.937, 4.364, 20.199], [5.06, 2.03, 18.292], [4.051, 0.909, 20.308], [6.004, 2.557, 23.38], [9.778, 9.556, 21.994], [4.36, 3.987, 18.282], [5.149, 10.021, 18.307], [5.846, 1.894, 20.144], [4.857, 0.809, 23.802], [7.25, 6.065, 21.802], [6.003, 9.556, 23.383], [2.697, 2.7, 17.602], [6.436, 7.768, 18.821], [5.557, 10.45, 16.236], [0.754, 6.057, 23.376], [3.349, 0.775, 18.432], [0.977, 9.482, 19.541], [7.53, 9.511, 17.035], [3.416, 7.807, 22.271], [5.999, 6.058, 23.383], [9.545, 2.784, 18.183], [0.367, 2.929, 15.813], [8.663, 7.808, 22.284], [8.482, 6.061, 18.008], [7.249, 9.558, 21.798], [9.644, 6.196, 19.6], [4.533, 6.059, 21.983], [10.111, 4.311, 23.804], [9.772, 9.619, 18.408], [2.052, 7.81, 23.749], [3.621, 0.507, 16.384], [9.779, 6.06, 21.99], [2.398, 6.079, 19.66], [4.546, 8.07, 18.351], [0.768, 4.964, 19.138], [3.419, 4.308, 22.268], [2.862, 2.199, 14.113], [3.547, 7.681, 20.18], [2.006, 2.559, 21.785], [8.719, 7.932, 20.195], [2.052, 4.304, 23.742], [9.557, 9.898, 16.246], [3.421, 0.807, 22.268], [8.667, 4.309, 22.283], [10.112, 0.808, 23.803], [9.782, 2.561, 21.99], [0.758, 9.554, 23.375], [0.896, 0.153, 16.113], [8.669, 0.808, 22.28], [2.052, 0.805, 23.739], [5.354, 9.796, 14.339], [7.685, 9.354, 19.108], [2.003, 6.063, 21.789], [10.11, 7.805, 23.807], [7.254, 2.563, 21.796], [6.079, 1.791, 15.662], [9.719, 8.191, 13.44], [3.665, 6.034, 18.083], [7.315, 7.231, 16.521], [9.368, 10.135, 14.012], [0.499, 2.943, 19.721], [7.679, 4.118, 18.339], [7.574, 3.159, 13.492], [6.033, 4.656, 12.091], [5.849, 4.443, 17.035], [0.802, 7.45, 19.644], [4.847, 6.748, 14.442], [3.277, 4.282, 20.103], [8.823, 1.232, 16.2], [7.507, 2.67, 9.27], [1.393, 0.977, 19.419], [8.498, 1.403, 13.574], [8.292, 3.752, 16.217]]}, "structure_after_r2SCAN": {"cell_angstrom": [10.5, 10.5, 29.0], "elements": "O O O O Si O O Si Si Si O O Si O O O O Si Si O O O O O Si Si O Si O O O O O Si Si Si O Si Si Si Si O O O O O O Si O O O O O O O O O O Si Si Si O O Si O O Si O O O Si O O O O O Hf O O Hf O O O O Hf O O O O O O O Hf O Hf O Hf O O Hf O O Hf Hf Hf Hf O Hf Hf O O Hf O O Hf O O O O O O Hf Hf O Hf O O O O O Hf Hf Hf O O Hf O Hf O O Hf O O O O Yb O Yb O Yb Yb O Hg O O Hg O O Hg O Hg O", "tags": "101101000001100010010001011001010111111110001101100101011110111010010001211112222122122111112211122211121112211212122121211121121212222212211222111111111111111111", "positions_angstrom": [[3.075, 7.807, 8.832], [8.428, 9.501, 7.34], [1.248, 2.478, 9.577], [0.835, 6.235, 12.833], [6.46, 1.243, 5.863], [8.452, 7.428, 11.9], [7.334, 5.438, 5.58], [0.918, 10.482, 6.377], [5.293, 10.36, 8.108], [8.407, 6.592, 6.038], [3.147, 2.494, 5.946], [9.26, 4.982, 11.849], [6.115, 9.11, 10.475], [2.041, 4.934, 5.916], [6.105, 4.55, 7.83], [6.341, 0.931, 7.456], [5.362, 10.36, 9.699], [0.314, 2.493, 8.19], [7.405, 8.448, 8.035], [2.172, 9.91, 9.997], [0.814, 1.424, 7.1], [8.409, 8.034, 5.208], [5.873, 8.886, 7.646], [4.409, 5.473, 9.723], [0.693, 5.272, 6.784], [5.054, 10.306, 12.858], [5.062, 1.412, 12.701], [3.574, 0.929, 5.991], [9.287, 2.164, 8.583], [5.514, 2.962, 9.778], [3.861, 0.274, 7.467], [3.598, 9.856, 12.232], [2.281, 0.068, 5.479], [1.735, 8.793, 8.912], [2.123, 7.288, 12.659], [0.355, 4.956, 11.868], [2.891, 7.38, 14.03], [0.338, 6.406, 9.404], [8.426, 6.116, 10.984], [9.435, 2.636, 16.434], [2.114, 10.01, 11.619], [7.872, 6.982, 7.531], [10.147, 10.115, 5.429], [5.003, 0.852, 5.193], [6.282, 9.676, 11.962], [9.253, 6.208, 9.557], [0.218, 3.897, 7.449], [3.925, 2.54, 12.963], [1.363, 0.925, 11.821], [9.927, 5.966, 6.013], [1.153, 6.205, 8.012], [5.173, 7.822, 10.449], [7.592, 0.254, 5.203], [1.296, 8.743, 12.372], [3.555, 4.084, 7.957], [7.018, 5.477, 10.56], [2.97, 6.916, 11.353], [4.747, 3.848, 13.544], [1.637, 2.41, 11.168], [6.264, 4.364, 6.198], [3.888, 6.97, 10.011], [0.599, 7.962, 9.721], [1.001, 5.346, 10.426], [4.898, 4.13, 8.87], [0.792, 3.435, 12.123], [6.743, 2.852, 5.748], [3.355, 4.049, 6.331], [3.191, 2.798, 11.502], [0.94, 9.397, 7.581], [4.732, 4.597, 5.643], [8.635, 9.6, 5.73], [7.462, 8.715, 9.642], [4.457, 9.523, 21.864], [9.095, 7.964, 15.448], [6.597, 5.858, 14.805], [5.191, 8.082, 16.39], [6.492, 3.632, 15.089], [7.226, 0.777, 23.624], [1.928, 9.521, 21.658], [0.686, 2.523, 23.246], [7.226, 7.779, 23.635], [2.498, 9.297, 18.338], [7.226, 4.272, 23.63], [4.783, 4.277, 23.672], [1.949, 1.72, 15.759], [4.783, 7.771, 23.675], [4.462, 2.525, 21.859], [5.905, 3.805, 19.531], [7.415, 0.739, 19.724], [8.858, 4.329, 20.081], [4.982, 1.996, 18.199], [3.993, 0.877, 20.202], [5.931, 2.524, 23.252], [9.705, 9.523, 21.867], [4.303, 3.96, 18.189], [5.05, 9.989, 18.218], [5.772, 1.87, 20.041], [4.784, 0.776, 23.675], [7.177, 6.032, 21.675], [5.93, 9.523, 23.256], [2.616, 2.666, 17.508], [6.377, 7.767, 18.732], [5.503, 10.455, 16.203], [0.681, 6.024, 23.248], [3.268, 0.74, 18.351], [0.921, 9.439, 19.462], [7.458, 9.508, 16.969], [3.343, 7.773, 22.144], [5.926, 6.024, 23.256], [9.511, 2.756, 18.063], [0.322, 2.902, 15.68], [8.59, 7.775, 22.157], [8.435, 6.026, 17.918], [7.176, 9.525, 21.671], [9.587, 6.164, 19.512], [4.46, 6.026, 21.856], [10.038, 4.277, 23.677], [9.7, 9.596, 18.325], [1.979, 7.777, 23.622], [3.568, 0.498, 16.31], [9.706, 6.027, 21.863], [2.325, 6.045, 19.543], [4.481, 8.041, 18.275], [0.698, 4.924, 19.089], [3.346, 4.275, 22.14], [2.823, 2.132, 14.043], [3.473, 7.64, 20.071], [1.933, 2.526, 21.658], [8.67, 7.896, 20.087], [1.98, 4.27, 23.615], [9.483, 9.885, 16.202], [3.348, 0.774, 22.141], [8.594, 4.276, 22.155], [10.039, 0.775, 23.675], [9.709, 2.527, 21.863], [0.685, 9.521, 23.248], [0.821, 0.136, 16.056], [8.596, 0.775, 22.152], [1.979, 0.772, 23.612], [5.33, 9.777, 14.325], [7.633, 9.328, 19.044], [1.93, 6.03, 21.662], [10.037, 7.772, 23.679], [7.182, 2.529, 21.669], [6.028, 1.784, 15.592], [9.636, 8.157, 13.406], [3.596, 5.996, 17.98], [7.254, 7.227, 16.478], [9.289, 10.094, 13.944], [0.436, 2.906, 19.628], [7.644, 4.076, 18.24], [7.496, 3.148, 13.406], [5.985, 4.66, 12.077], [5.79, 4.408, 16.939], [0.743, 7.42, 19.505], [4.762, 6.725, 14.454], [3.226, 4.259, 19.988], [8.774, 1.211, 16.083], [7.506, 2.675, 9.302], [1.32, 0.931, 19.325], [8.423, 1.374, 13.494], [8.243, 3.724, 16.113]]}, "run_times": ["melt and quench of 2 cells with the learned potential PET-MAD, 64 runs (162 atoms): 2,066 to 5,110 s each on 4 vCPUs (AMD EPYC, Intel Xeon).", "r²SCAN relaxation in VASP, 114 runs (162 atoms): 1,235 to 19,064 s each on 16 vCPUs (AMD EPYC, Intel Xeon).", "HSE06 single point in VASP, 3 runs (162 atoms): 1,603 to 1,974 s each on 16 vCPUs (AMD EPYC)."]}